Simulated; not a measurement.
{"formula": "SiBr2F10", "space_group": "P2_1/c", "property": "spin–orbit splittings at the band edges", "method": {"name": "r²SCAN with spin–orbit coupling", "program": "dft", "known_error": "In our tests on 11 semiconductors with no atom heavier than tellurium, r²SCAN's split-off energies were typically 5% under the measured ones (in Carrier and Wei, arXiv:cond-mat/0403409), while its gaps are usually too narrow, and its spin splittings have had only one test against measurement (Sakano et al., arXiv:1205.3005)."}, "notes": ["The bands, and so the gap, were made self-consistent with spin–orbit coupling, with no atom moved.", "The crystal has an inversion, which with time reversal keeps every level twofold, so no band's spins are split.", "Coordinates of k are in the reciprocal axes of the conventional cell.", "The remaining notes are on the crystal's structure and ground state.", "In a crystal of molecules, the gap in r²SCAN+rVV10 was typically 35 to 45% narrower than by G₀W₀ in our tests."], "structure": {"cell": {"a": 4.937, "b": 12.602, "c": 6.264, "beta": 114.22}, "sites": [["Si", "2a", 0, 0, 0], ["Br", "4e", 0.3321, 0.1343, 0.6738], ["F", "4e", 0.0227, 0.1798, 0.4329], ["F", "4e", -0.0042, 0.0357, 0.7321], ["F", "4e", 0.2564, 0.5978, 0.5266], ["F", "4e", 0.2701, 0.0841, 0.1343], ["F", "4e", 0.4331, 0.714, 0.9036]], "relaxed_in": "r²SCAN+rVV10", "starting_structure": "a guess, made by putting other elements into another crystal's structure, and relaxing or resizing it with learned potentials"}, "values": {"r²SCAN_gap_without_the_coupling_eV": 3.65, "r²SCAN_gap_with_the_coupling_eV": 3.63, "valence_top_at": "near k = (0.06, 0, −0.11)", "conduction_bottom_at": "zone-boundary point k = (0.5, 0, 0)", "valence_spin_splitting_meV": 0, "valence_spin_splitting_coefficient_α_eV_Å": 0, "conduction_spin_splitting_meV": 0, "conduction_spin_splitting_coefficient_α_eV_Å": 0}, "ground_state": {"method": "r²SCAN+rVV10", "program": "dft", "energy_above_hull_meV_per_atom": 2, "magnetic_order": "none"}, "notes_on_the_results": {"notes": ["Without the coupling, neither edge is a threefold level that lies clear of the other bands, so no split-off energy is given."]}, "run_times": {"this_property": ["r²SCAN single point (26 atoms, 24 k-points): 18 s on 4 vCPUs (Intel Xeon).", "r²SCAN single point (26 atoms, 126 k-points): 19 s on 16 vCPUs (Intel Xeon).", "r²SCAN single point with band energies, 3 runs (26 atoms, 24 k-points): from 16 s (bands at 30 k-points) to 24 s (bands at 78 k-points) on 16 vCPUs (Intel Xeon), summing to 59 s.", "r²SCAN+SOC single point with band energies (26 atoms, 24 k-points, with a search for the band edges over many further k-points): 34 s on 16 vCPUs (Intel Xeon).", "Together these used 31 vCPU-minutes."]}}